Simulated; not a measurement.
{"formula": "C14H8Cu2N14", "space_group": "P2_1/c", "property": "band gap", "method": {"name": "HSE06, without phonons or spin–orbit coupling", "program": "dft", "known_error": "In our tests on 44 magnetic insulators of 3d metals, HSE06 missed the measured gap, mostly an edge of absorption, by 0.7 eV on average, and was usually too wide."}, "notes": ["HSE06's band edges were sought on its k-mesh, at points where the ground state's bands lie at or near their edges, and where its own levels pointed to a narrower gap. So a place that symmetry doesn't fix is usually taken from those bands, and is only rough.", "Excitations within a partly filled d shell can absorb light far below this gap.", "Coordinates of k are in the reciprocal axes of the conventional cell.", "The remaining notes are on the crystal's structure and ground state.", "r²SCAN+rVV10 can choose the wrong magnetic order, or give one to a crystal that really has none."], "caution": "The crystal's structure or ground state is in some doubt; see the notes after the results.", "values": {"band_gap_eV": 3.49, "gap_type": "indirect, but nearly direct", "valence_top_at": "Γ", "conduction_bottom_at": "near k = (0.29, 0.5, −0.57)", "least_direct_gap_eV": 3.51, "least_direct_gap_at": "Γ", "sizes_of_the_largest_moments_within_atomic_spheres_μB": {"Cu": 0.77}}, "structure": {"cell": {"a": 6.787, "b": 9.609, "c": 16.229, "beta": 117.5}, "sites": [["Cu", "4e", 0.161, 0.1572, 0.353], ["C", "4e", 0.074, 0.63, 0.0344], ["C", "4e", 0.1365, 0.5631, 0.9739], ["C", "4e", 0.1475, 0.7252, 0.5666], ["C", "4e", 0.2804, 0.6099, 0.3248], ["C", "4e", 0.3072, 0.1896, 0.7236], ["C", "4e", 0.478, 0.5795, 0.8346], ["C", "4e", 0.4641, 0.1683, 0.0281], ["N", "4e", 0.0627, 0.063, 0.4402], ["N", "4e", 0.1404, 0.6249, 0.2489], ["N", "4e", 0.2352, 0.2273, 0.7726], ["N", "4e", 0.3398, 0.5167, 0.8422], ["N", "4e", 0.359, 0.154, 0.66], ["N", "4e", 0.3683, 0.2384, 0.9631], ["N", "4e", 0.4378, 0.5803, 0.4057], ["H", "4e", -0.0274, 0.152, 0.9828], ["H", "4e", 0.156, 0.7062, 0.6344], ["H", "4e", 0.2477, 0.6122, 0.9519], ["H", "4e", 0.3094, 0.7048, 0.5705]], "relaxed_in": "r²SCAN+rVV10", "starting_structure": "a measured one from the Crystallography Open Database"}, "ground_state": {"method": "r²SCAN+rVV10", "program": "dft", "energy_above_hull_meV_per_atom": 336, "band_gap_eV": 1.5, "magnetic_order": "antiferromagnetic"}, "notes_on_the_results": {"notes": ["The remaining notes are on the crystal's structure and ground state.", "The crystal's relaxation moved far from the starting structure.", "Its cell's a ends 8% shorter than in the measured structure from which it began, which is beyond the usual error."]}, "run_times": {"this_property": ["HSE06 single point with band energies (76 atoms, 8 k-points, bands at 5 k-points, spin-polarised): 2.1 min on 32 vCPUs (AMD EPYC)."]}}